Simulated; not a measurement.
{"formula": "Cs3Rb(TeO3)2", "space_group": "P-3m1", "property": "relaxed structure and formation energy", "method": {"name": "r²SCAN+rVV10", "program": "dft"}, "notes": ["A learned potential took the relaxation's first steps, and DFT finished it. No distortion of lower symmetry was looked for, except any that an order of spins or orbitals brings, so the crystal may be unstable against one.", "The values with spin–orbit coupling rest on a further run, with no atom moved. All the others leave it out.", "The hull is built from a list of measured and predicted phases of these elements, in the same method. Most of those were relaxed by a learned potential and then loosely by DFT, which in a few left the potential's cell as it was.", "A label such as Cs1 counts that element's sites, in the structure's order.", "The formation energy is relative to bcc Cs, bcc Rb, trigonal Te and O₂ molecules.", "Our list of phases has no other structure of this formula, so none was compared.", "The gap in r²SCAN+rVV10 is typically 20 to 30% too narrow, by our tests."], "values": {"formation_energy_eV_per_atom": -1.672, "energy_above_hull_meV_per_atom": 0, "cohesive_energy_eV_per_atom": 3.78, "band_gap_eV": 3.78, "gap_is_direct": false, "least_direct_gap_eV": 3.93, "density_g_per_cm3": 4.66, "volume_Å3_per_atom": 24.78, "magnetic_order": "none", "formation_energy_with_spin_orbit_eV_per_atom": -1.664, "band_gap_with_spin_orbit_eV": 3.78, "least_direct_gap_with_spin_orbit_eV": 3.89, "dimensions_of_bonding": 3, "is_polar": false, "nearest_neighbours_Å": {"Te–O": 1.86, "Rb–O": 2.79, "Cs–O": 3.07}, "neighbours": {"Cs1": "6 O at 3.07 Å, 2 Rb at 3.93 Å and 6 Te at 4.04 Å", "Cs2": "9 O (3 at 3.29 and 6 at 3.38 Å), 5 Te (1 at 3.70, 3 at 4.10 and 1 at 4.16 Å) and 3 Rb at 3.97 Å", "Rb": "6 O at 2.79 Å [RbO₆ octahedron, angles 85 to 95°]", "Te": "3 O at 1.86 Å and 8 Cs at 3.70 to 4.16 Å", "O": "1 Te at 1.86 Å, 1 Rb at 2.79 Å and 4 Cs (1 at 3.07, 1 at 3.29 and 2 at 3.38 Å)"}, "lowest_mixture_of_other_formulas": [{"formula": "Cs2TeO3", "space_group": "P321", "share_of_atoms": 0.5, "formation_energy_eV_per_atom": -1.665, "structure_is_from": "the Materials Project"}, {"formula": "CsRbTeO3", "space_group": "P-3m1", "share_of_atoms": 0.5, "formation_energy_eV_per_atom": -1.673, "structure_is_from": "OQMD"}], "energy_above_that_mixture_meV_per_atom": -3}, "structure": {"cell": {"a": 6.611, "c": 7.858}, "sites": [["Cs", "1a", 0, 0, 0], ["Cs", "2d", "1/3", "2/3", 0.3598], ["Rb", "1b", 0, 0, 0.5], ["Te", "2d", "1/3", "2/3", 0.8308], ["O", "6i", 0.1892, 0.8108, 0.7227]], "relaxed_in": "r²SCAN+rVV10", "before_relaxation": {"source": "a calculated one from the Alexandria database", "space_group": "P-3m1", "cell": {"a": 6.828, "c": 8.049}, "sites": [["Cs", "1a", 0, 0, 0], ["Cs", "2d", "1/3", "2/3", 0.3571], ["Rb", "1b", 0, 0, 0.5], ["Te", "2d", "1/3", "2/3", 0.825], ["O", "6i", 0.1906, 0.8094, 0.7214]]}}, "notes_on_the_results": {"notes": ["The relaxed crystal is itself among the listed phases, one from OQMD.", "No moments survive from a start with parallel spins.", "The band gap is indirect, from L to K. The least direct gap lies at a point near k = (0.33, 0.3, 0.49). Here k is in the reciprocal axes of the conventional cell."], "on_the_method": {"known_error": "On compounds with a large volume per atom in our tests, it missed measured formation enthalpies by 0.06 eV per atom and volumes by 1.7% on average. Its competing phases and elements may have used any of our builds. Put on one zero, their energies agreed within 0.13 meV per atom in nine of ten, but about one magnetic run in fifty ended in another state."}}, "run_times": {"relaxation_and_ground_state": ["The learned potential PET-MAD, first guess at the structure, which DFT may not use (12 atoms): 22 s on 4 vCPUs (AMD EPYC).", "r²SCAN+rVV10 single point, 3 runs (12 atoms): from 9 s (18 k-points) to 29 s (144 k-points) on 4 vCPUs (Intel Xeon), summing to 54 s.", "r²SCAN+rVV10 relaxation (12 atoms, 36 k-points, 6 steps): 18 s on 4 vCPUs (Intel Xeon).", "r²SCAN+rVV10 single point with band energies, 2 runs (12 atoms, 36 k-points): 11 s (bands at 55 k-points) and 13 s (bands at 49 k-points) on 16 vCPUs (Intel Xeon).", "r²SCAN+rVV10 single point with band energies, 4 runs (12 atoms, 36 k-points): from 9 s (bands at 7 k-points) to 17 s (bands at 13 k-points) on 4 vCPUs (Intel Xeon), summing to 48 s.", "r²SCAN+rVV10+SOC single point with band energies (12 atoms, 18 k-points, bands at 11 k-points): 8 s on 16 vCPUs (Intel Xeon).", "Together these used 18 vCPU-minutes."]}}